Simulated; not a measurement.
{"formula": "Na2SrUS4", "space_group": "I-4m2", "property": "relaxed structure and formation energy", "method": {"name": "r²SCAN", "program": "dft", "known_error": "On compounds of Pa to Cm in our tests, with or without rVV10, it missed over 50 measured formation enthalpies by 0.07 to 0.08 eV per atom and 147 volumes by 2.2% on average."}, "notes": ["A learned potential took the relaxation's first steps, and DFT finished it. No distortion of lower symmetry was looked for, except any that an order of spins or orbitals brings, so the crystal may be unstable against one.", "The values with spin–orbit coupling rest on a further run, with no atom moved and the spins started along c. All the others leave it out. With Pa to Cm we haven't tested the coupling's effect on the formation energy against measurement, and it can differ much between functionals and between programs.", "The hull is built from a list of measured and predicted phases of these elements, in the same method. Most of those were relaxed by a learned potential and then loosely by DFT, which in a few left the potential's cell as it was.", "In our tests the cohesive energies of Th to Cm missed by up to 1 eV per atom.", "A label such as Na1 counts that element's sites, in the structure's order.", "The formation energy is relative to bcc Na, fcc Sr (ferromagnetic in r²SCAN, unlike the real metal; the moments lower that metal by about 8 meV per Sr atom), α-U and orthorhombic S₈.", "Our list of phases has no other structure of this formula, so none was compared.", "A partly filled 5f shell has several states in r²SCAN, and a calculation can end in one that is up to 0.1 eV per atom above the lowest, with another gap and another ranking of the magnetic orders.", "The moments on uranium are the spins alone, without the orbital moment, which opposes the spin and is usually as large or larger. The real moments on uranium, and their order, may be quite different, or they may vanish.", "Uranium has no stable isotope, so this crystal is radioactive.", "With spin–orbit coupling a gap in r²SCAN is usually too narrow, so it needn't be nearer the real one than the gap without.", "r²SCAN can choose the wrong magnetic order, or give one to a crystal that really has none."], "caution": "Some of these results are doubtful; see the notes after them.", "values": {"formation_energy_eV_per_atom": -1.857, "energy_above_hull_meV_per_atom": 48, "cohesive_energy_eV_per_atom": 4.51, "band_gap_eV": 0.42, "gap_is_direct": false, "least_direct_gap_eV": 0.95, "density_g_per_cm3": 4.23, "volume_Å3_per_atom": 24.56, "magnetic_order": "ferromagnetic", "kind_of_order_is_decided_in_this_method": false, "net_moment_μB_per_formula_unit": 2.0, "formation_energy_with_spin_orbit_eV_per_atom": -1.855, "band_gap_with_spin_orbit_eV": 0.28, "dimensions_of_bonding": 3, "is_polar": false, "nearest_neighbours_Å": {"U–S": 2.63, "Na–S": 2.85, "Sr–S": 2.88}, "neighbours": {"Na1": "6 S (4 at 2.88 and 2 at 3.04 Å) [NaS₆ octahedron, angles 82 to 98°]", "Na2": "6 S (4 at 2.85 and 2 at 3.41 Å) [NaS₆ octahedron, uneven bonds]", "Sr": "6 S (4 at 2.88 and 2 at 2.99 Å) [SrS₆ octahedron, angles 82 to 98°]", "U": "6 S (2 at 2.63 and 4 at 2.85 Å) [US₆ octahedron]", "S1": "3 Na (2 at 2.85 and 1 at 3.04 Å), 2 U at 2.85 Å and 1 Sr at 2.99 Å", "S2": "1 U at 2.63 Å, 3 Na (2 at 2.88 and 1 at 3.41 Å) and 2 Sr at 2.88 Å"}, "lowest_mixture_of_other_formulas": [{"formula": "Na2US3", "space_group": "C2/m", "share_of_atoms": 0.75, "formation_energy_eV_per_atom": -1.719, "structure_is_from": "the Materials Project"}, {"formula": "SrS", "space_group": "Fm-3m", "share_of_atoms": 0.25, "formation_energy_eV_per_atom": -2.464, "structure_is_from": "the Materials Project"}], "energy_above_that_mixture_meV_per_atom": 48}, "structure": {"cell": {"a": 5.705, "c": 12.072}, "sites": [["Na", "2a", 0, 0, 0], ["Na", "2c", 0, 0.5, 0.25], ["Sr", "2b", 0, 0, 0.5], ["U", "2d", 0, 0.5, 0.75], ["S", "4e", 0, 0, 0.252], ["S", "4f", 0, 0.5, 0.5323]], "relaxed_in": "r²SCAN", "before_relaxation": {"source": "a calculated one from the Alexandria database", "space_group": "I-4m2", "cell": {"a": 5.683, "c": 12.278}, "sites": [["Na", "2a", 0, 0, 0], ["Na", "2c", 0, 0.5, 0.25], ["Sr", "2b", 0, 0, 0.5], ["U", "2d", 0, 0.5, 0.75], ["S", "4e", 0, 0, 0.2536], ["S", "4f", 0, 0.5, 0.5359]]}}, "notes_on_the_results": {"notes": ["Through its 6 S, Na1 shares edges with 4 Na, 4 Sr and 4 U, and corners with 4 Na (Na–S–Na 164°) and 2 Sr. Through its 6 S, Na2 shares edges with 4 Na, 4 Sr and 4 U, and corners with 4 Na (Na–S–Na 179°) and 2 U. Through its 6 S, Sr shares edges with 8 Na and 4 U, and corners with 2 Na and 4 Sr (Sr–S–Sr 164°). Through its 6 S, U shares edges with 8 Na and 4 Sr, and corners with 2 Na and 4 U (U–S–U 179°).", "The magnetic order is undecided, since an order that lay near or below parallel spins in rougher runs has no final run on this structure.", "The band gap is indirect, from the zone-boundary point k = (0, 0, 1) to the zone-boundary point k = (0.5, 0.5, 0). Both edges of the gap belong to the majority spin. The least direct gap within one spin lies at a point near k = (0.27, 0.24, 0.98). r²SCAN puts the filled 5f levels of uranium too high and the empty ones too low, so the real gap may be much wider than r²SCAN's. Here k is in the reciprocal axes of the conventional cell."]}, "run_times": {"relaxation_and_ground_state": ["The learned potential PET-OMat, first guess at the structure, which DFT may not use (8 atoms): 7 s on 4 vCPUs (AMD EPYC).", "r²SCAN single point, 12 runs: from 11 s (8 atoms, 75 k-points, light settings) to 96 s (16 atoms, 36 k-points, spin-polarised, light settings) on 4 vCPUs (Intel Xeon), summing to 9.5 min.", "r²SCAN single point, 4 runs (spin-polarised): from 41 s (8 atoms, 200 k-points) to 4.8 min (16 atoms, 98 k-points) on 16 vCPUs (Intel Xeon), summing to 9.3 min.", "r²SCAN relaxation, 2 runs (spin-polarised): 53 s (8 atoms, 200 k-points, 7 steps) and 3.3 min (16 atoms, 64 k-points, 5 steps) on 16 vCPUs (Intel Xeon).", "r²SCAN single point with band energies, 3 runs (8 atoms, 200 k-points, spin-polarised): from 63 s (bands at 30 k-points) to 2.0 min (bands at 181 k-points) on 16 vCPUs (Intel Xeon), summing to 4.7 min.", "r²SCAN single point with band energies (8 atoms, 60 k-points, bands at 15 k-points, spin-polarised): 86 s on 4 vCPUs (Intel Xeon).", "r²SCAN+SOC single point with band energies, 2 runs (8 atoms, 60 k-points): 2.1 min (bands at 15 k-points) and 9.0 min (with a search for the band edges over many further k-points) on 16 vCPUs (Intel Xeon).", "Together these used 8.5 vCPU-hours."]}}